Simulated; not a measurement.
{"title": "Selective deposition: a molecule's loss from a full layer of hexyne [3-hexyne] on bare W(110), by H₂O [water]", "notation": "A star marks what is bound to the surface. Where an atom or a bond is called the face's, it may be the layer's.", "scope": "Only a few sorts of loss were searched, and “the by-product” is whatever leaves the layer. The co-reactant has to react within the layer. Any that splits elsewhere on the metal and diffuses in is left out. No other isomer of what leaves was searched.", "series": [{"series": "Selective deposition: a molecule's loss from a layer of hexyne [3-hexyne] on each surface, by H₂O [water]", "what_changes": "the surface"}, {"series": "Selective deposition: a molecule's loss from a layer of each inhibitor on bare W(110), by H₂O [water]", "what_changes": "the inhibitor"}, {"series": "Selective deposition: a molecule's loss from a layer of hexyne [3-hexyne] on bare W(110), by each co-reactant", "what_changes": "the co-reactant"}], "method": {"slab": "The slab was cut from the bulk crystal, with 4 atomic layers. The lowest 2 are held at the bulk's places. Its pattern was then repeated in a wider cell. It carries a layer of C₆H₉ from hexyne, held by C–W bonds (hexyne → C₆H₉* + ½ H₂), with 5 in the cell, or 3.4 per nm². Learned potentials proposed that packing, and it's full by our own criterion. For each sort of loss up to three molecules were tried, from the half that the potential finds better held (or the nearest pairs, for a disulfide), and the easiest is given. A weaker one may go sooner, and the last ones later. For this record DFT relaxed all but the 42 held atoms of the slab's 159 (W₈₄C₃₀H₄₅), in a periodic cell of 12.94 by 12.94 Å at 118° (1.48 nm²) that is 27.5 Å high.", "dft": "Plane-wave PAW DFT, with a cutoff of 540 eV (around which the plane waves fade out), a 2×2 mesh of k-points shifted from Γ by 0.5 and 0.5 of a step, Gaussian smearing of 0.2 eV and a dipole correction. Each gas is one molecule in a box, at the same cutoff. Structures were converged on r²SCAN+rVV10's own forces, to 0.03 eV/Å unless a doubt says otherwise, by our optimiser, in which a learned potential only chooses the next point. Each energy is then a single point with a search for lower electronic states, magnetic ones included. The values in optB88-vdW, rev-vdW-DF2 and RPBE are such single points on r²SCAN+rVV10's structures, and not those methods' own minima or saddles. RPBE has no dispersion term, so can put a state that dispersion binds, as it does a large adsorbed molecule, far too high.", "search_for_poses": "The bound state is the lowest unreacted one that the searches for reactions met, so only places near the reacting sites were tried.", "search_for_reactions": "The sorts of reaction were chosen by rule, from the molecule's groups and the face's sites. Each was searched with the potential PET-MAD (PET-MAD-S 1.6, learned from r²SCAN without spin), with D3(BJ) added, from many docked starts at a few sites of each kind, by climbing from half-made bonds and by driving them. DFT followed the likeliest paths of the likeliest sorts, going by their tops and by how firmly their products are held. A product is its own path's, and a lower one may lie at another site. A saddle has a negative curvature in DFT, and was followed down on both sides. No barrier was searched for between the gas, the bound state and a path's own start. A lower path, or another reaction altogether, may exist.", "warnings": "The optimiser's points go through the program's interface for dynamics, which can warn of a trajectory's energy whenever the search jumps to an unrelated structure. A real change of electronic state at a given structure shows against its single point, and is then listed as a doubt.", "states": "All of these are r²SCAN+rVV10's, unless a key names another method. An atom's number is its place in the cell, and a bonded neighbour is any atom within about 1.3 times the sum of the covalent radii, which at a saddle can be a mere contact. Energies count from the surface before the step, with any arriving gas far away. An imaginary wavenumber is from DFT's curvature along a direction that the optimiser's model gave, so its size is a lower limit. Where a molecule has no bound empty level, its LUMO is a state of its box. A d band's centre is taken from 10 eV below the Fermi level to 5 eV above. The dipole is the whole cell's, and is positive where its positive end is on top. Lists of vibrations hold the other atoms still, and so can give a smaller imaginary one. Positions are those of the molecule and the atoms that hold it, with the vacuum along +z."}, "known_errors": ["This method's transition states missed our check against measurements: r²SCAN+rVV10 put 18 of 19, mostly of small molecules on silicon and metals, lower against the gas than experiments do, and was off by 0.38 eV on average (76% of their mean size, or 3.7 decades in a rate at 250 °C), and rev-vdW-DF2 by 0.30 eV (59%). A second check judged r²SCAN+rVV10's mean errors by pass marks that we fixed beforehand. Its measurements are mostly of small molecules, and its desorptions mostly of weakly bound ones, near 200 K. The 55 free-energy barriers to desorption from metals were 22% off, mostly too high, which passes, but is no better than guessing one value for all (rev-vdW-DF2 was 30% off, mostly too low, and misses). Without Au and Ag r²SCAN+rVV10's error is 32%, which would miss. The 31 on bare oxides and graphite were 18% off, which passes (rev-vdW-DF2 was 29% off, and misses). The 20 prefactors of desorption were 1.5 decades off, mostly too high, which only just passes, but is no better than guessing one value for all. The 16 free-energy barriers to a first reaction on metals were 26% off, mostly too low, which misses (rev-vdW-DF2 was 26% off, mostly too low, and misses). The 14 free-energy barriers to a layer's decomposition on metals were 51% off, mostly too high, which misses, and is no better than guessing one value for all (rev-vdW-DF2 was 50% off, and misses). The worst was four times too high, in a perfect layer that left its fragments no free site, and 3 more layers gave no value. The 10 chances that a precursor reacts at a collision were 4.2 decades off, too high in 8, which misses, and is no better than guessing one value for all (rev-vdW-DF2 was 4.0 decades off, too high in 8, and misses). About half of those references are our estimates from the dose that saturates a face, whereas the calculation is for its best site. The 12 chances that H₂ or CH₄ reacts at a collision with a metal were 1.6 decades off, too high in 12, which passes (rev-vdW-DF2 was 1.0 decades off, too high in 10, and passes). The 43 full layers' densities were 27% off, which misses. On metals the outcome was right for 42 of 43 molecules that react on heating, and 18 of 27 that leave whole, which misses. Another 5 of its slowest cases hadn't ended. No rate was checked for a precursor of Mo, Ru or Hf, on a native oxide, or for any precursor on a layer.", "Outside the rates, energies are electronic ones, extrapolated to no smearing, with no zero-point, thermal or entropy terms and no spin–orbit coupling. They hold for this slab and coverage, and the slab's size wasn't varied for this case.", "The layer is one small, perfect patch, and its neighbours' rearranging adds noise to every energy. A molecule beside a gap, a step or an earlier loss may go much sooner. One that has made further bonds to the face or to its neighbours, which this layer leaves out, may go much later.", "These are calculated steps on ideal slabs, and no forecast of whether or where a film grows, even where the methods agree. A rule that we built on such steps called 22 of 50 published cases of selective deposition rightly (44%), where always saying “no selectivity” gets 25."], "doubts": ["Some of these results are doubtful; see the notes after them."], "binding": {"value": {"quantity": "adsorption energy, which is negative where it binds. With its sign turned it's the barrier to desorption, if none lies in the way of adsorption", "eV": {"r²SCAN+rVV10": -0.44, "optB88-vdW": -0.26, "rev-vdW-DF2": -0.28, "RPBE": 0.53}, "agreement": "The slab's 3 methods with dispersion agree on the sign, and span 0.18 eV, or 41% of r²SCAN+rVV10's value. RPBE, without dispersion, has the opposite sign to r²SCAN+rVV10."}, "held_by": "1 bond between its O and the face's W", "shortest_distances_Å": {"its O to the face's W": 2.17}, "its_most_stretched_bond": "O–H, by 4%", "states": {"the surface alone": {"bonded_neighbours_Å": {"W84": "10 W at 2.65 to 3.18"}, "bader_charges_e": {"W84": 0.0}, "work_function_eV": 3.53, "d_band_centres_from_the_fermi_level_eV": {"W84": -0.26}, "dipole_e_Å": 1.24}, "the free molecule": {"bonded_neighbours_Å": {"O160": "H161 0.96, H162 0.96", "H162": "O160 0.96"}, "bader_charges_e": {"O160": -1.13, "H162": 0.57}, "homo_lumo_gap_eV": {"r²SCAN+rVV10": 7.22}}, "the bound molecule": {"bonded_neighbours_Å": {"W84": "O160 2.17, 10 W at 2.66 to 3.19", "O160": "H161 0.97, H162 1.00, W84 2.17", "H162": "O160 1.00"}, "bader_charges_e": {"W84": 0.28, "O160": -1.22, "H162": 0.61, "sum over the atoms from the gas": -0.01}, "work_function_eV": 3.4, "dipole_e_Å": 1.35}}, "vibrations": {"method": "r²SCAN+rVV10, harmonic, with imaginary wavenumbers written as negative", "moving_atoms": "H2O", "zero_point_energy_less_the_reactants_eV": 0.1, "wavenumbers_per_cm": [3731, 2988, 1533, 831, 611, 437, 380, 248, 210]}, "positions_Å": "W84 2.51 1.09 12.68; O160 2.65 1.22 14.85; H161 2.05 1.91 15.17; H162 3.58 1.58 14.86"}, "reactions": [{"sort": "the group's replacement by the co-reactant", "equation": "C₆H₉* + H₂O → hexyne + OH*", "reacting_bonds": {"where_the_path's_search_began": "at a W atom bonded to ten W, for the second molecule that was tried", "bonds_to_form": ["H161–C116"], "bonds_to_break": ["O160–H161"], "pairs_that_the_search_drew_together": ["O160–W84"], "bonds_free_to_break_or_stay": ["C116–W80", "C117–W75", "C117–W79", "C117–W80", "C118–W70", "C118–W75", "C118–W79"]}, "outcome": "One saddle was found on the path.", "values": [{"quantity": "barrier, from the bound molecule to the highest saddle", "eV": {"optB88-vdW": 0.17, "rev-vdW-DF2": 0.17, "RPBE": 0.22}}, {"quantity": "energy of the highest saddle, from the reactants apart", "eV": {"optB88-vdW": -0.09, "rev-vdW-DF2": -0.11, "RPBE": 0.75}}, {"quantity": "reaction energy with all the products on the surface, from the reactants apart", "eV": {"optB88-vdW": -1.09, "rev-vdW-DF2": -1.01}}, {"quantity": "reaction energy with the by-product in the gas, from the reactants apart", "eV": {"r²SCAN+rVV10": 2.38, "optB88-vdW": 1.95, "rev-vdW-DF2": 2.11, "RPBE": 0.31}, "agreement": "The slab's 3 methods with dispersion agree on the sign, and span 0.43 eV, or 18% of r²SCAN+rVV10's value. RPBE, without dispersion, has the same sign as r²SCAN+rVV10."}, {"quantity": "desorption energy of the by-product, which includes the surface's relaxation afterwards, with no barrier searched for", "eV": {"r²SCAN+rVV10": 3.53, "optB88-vdW": 3.05, "rev-vdW-DF2": 3.11, "RPBE": 0.51}, "agreement": "The slab's 3 methods with dispersion agree on the sign, and span 0.48 eV, or 14% of r²SCAN+rVV10's value. RPBE, without dispersion, has the same sign as r²SCAN+rVV10."}], "states": [{"state": "the path's start", "is": "a minimum", "energy_eV": -0.34, "lengths_Å": {"H161–C116": 1.87, "O160–H161": 1.01, "O160–W84": 2.18, "C116–W80": 2.36, "C117–W75": 2.23, "C117–W79": 2.27, "C117–W80": 2.12, "C118–W70": 2.19, "C118–W75": 2.37, "C118–W79": 2.28}}, {"state": "the saddle", "is": "a saddle", "lengths_Å": {"H161–C116": 1.5, "O160–H161": 1.19, "O160–W84": 2.1, "C116–W80": 2.42, "C117–W75": 2.26, "C117–W79": 2.27, "C117–W80": 2.1, "C118–W70": 2.2, "C118–W75": 2.36, "C118–W79": 2.28}, "angles_deg": {"O160–H161–C116": 156, "W80–C116–H161": 69}, "imaginary_wavenumber_per_cm": 1161, "bonded_neighbours_Å": {"W70": "C118 2.20, 10 W at 2.68 to 3.21", "W75": "C132 2.18, C117 2.26, C133 2.36, C118 2.36, 10 W at 2.74 to 3.18", "W79": "C117 2.27, C118 2.28, 10 W at 2.66 to 3.18", "W80": "C117 2.10, C116 2.42, 10 W at 2.71 to 3.23", "W84": "O160 2.10, 10 W at 2.69 to 3.20", "C116": "H124 1.09, C117 1.48, C115 1.53, W80 2.42", "C117": "C118 1.42, C116 1.48, W80 2.10, W75 2.26, W79 2.27", "C118": "C117 1.42, C119 1.52, W70 2.20, W79 2.28, W75 2.36", "O160": "H162 0.96, H161 1.19, W84 2.10", "H161": "O160 1.19"}, "bader_charges_e": {"W70": 0.28, "W75": 0.71, "W79": 0.3, "W80": 0.41, "W84": 0.35, "C116": -0.27, "C117": -0.72, "C118": -0.62, "O160": -1.2, "H161": 0.46}, "work_function_eV": 3.46, "dipole_e_Å": 1.3}, {"state": "the path's end", "is": "a minimum", "lengths_Å": {"H161–C116": 1.1, "O160–H161": 2.23, "O160–W84": 1.92, "C116–W80": 2.8, "C117–W75": 2.28, "C117–W79": 2.28, "C117–W80": 2.16, "C118–W70": 2.2, "C118–W75": 2.35, "C118–W79": 2.27}, "bonded_neighbours_Å": {"W70": "C118 2.20, 10 W at 2.67 to 3.20", "W75": "C132 2.18, C117 2.28, C118 2.35, C133 2.36, 10 W at 2.74 to 3.19", "W79": "C118 2.27, C117 2.28, 10 W at 2.66 to 3.19", "W80": "C117 2.16, 10 W at 2.67 to 3.23", "W84": "O160 1.92, 10 W at 2.71 to 3.23", "C116": "H124 1.09, H161 1.10, C117 1.51, C115 1.52", "C117": "C118 1.42, C116 1.51, W80 2.16, W79 2.28, W75 2.28", "C118": "C117 1.42, C119 1.52, W70 2.20, W79 2.27, W75 2.35", "O160": "H162 0.96, W84 1.92", "H161": "C116 1.10"}, "bader_charges_e": {"W70": 0.28, "W75": 0.7, "W79": 0.3, "W80": 0.3, "W84": 0.49, "C116": 0.05, "C117": -0.7, "C118": -0.64, "O160": -1.16, "H161": -0.02}, "work_function_eV": 3.44, "dipole_e_Å": 1.32}, {"state": "the surface after the step", "is": "a minimum", "lengths_Å": {"O160–W84": 2.14}, "bonded_neighbours_Å": {"W70": "10 W at 2.64 to 3.18", "W75": "C132 2.20, C133 2.36, 10 W at 2.70 to 3.21", "W79": "10 W at 2.64 to 3.22", "W80": "O160 2.15, 10 W at 2.69 to 3.27", "W84": "O160 2.14, 10 W at 2.68 to 3.22", "O160": "H162 0.97, W84 2.14, W80 2.15"}, "bader_charges_e": {"W70": -0.03, "W75": 0.32, "W79": -0.05, "W84": 0.28, "O160": -1.23}, "work_function_eV": 3.61, "dipole_e_Å": 1.18, "other_bonds_since_the_reactants": "W80–O160 formed"}, {"state": "the leaving gas", "is": "a molecule of C₆H₁₀", "lengths_Å": {"H161–C116": 1.09}, "bonded_neighbours_Å": {"C116": "H161 1.09, H124 1.09, C117 1.45, C115 1.53", "C117": "C118 1.21, C116 1.45", "C118": "C117 1.21, C119 1.45", "H161": "C116 1.09"}, "bader_charges_e": {"C116": 0.15, "C117": -0.21, "C118": -0.21, "H161": 0.01}, "homo_lumo_gap_eV": {"r²SCAN+rVV10": 5.9}}], "vibrations_at_its_top": {"method": "r²SCAN+rVV10, harmonic, with imaginary wavenumbers written as negative", "moving_atoms": "C6H12O", "zero_point_energy_less_the_reactants_eV": 0.0, "wavenumbers_per_cm": [3775, 3167, 3112, 3097, 3083, 3061, 3060, 3059, 3034, 3029, 3011, 1504, 1494, 1486, 1477, 1465, 1451, 1392, 1381, 1355, 1326, 1282, 1266, 1238, 1178, 1126, 1105, 1094, 1075, 1060, 1048, 1005, 932, 913, 817, 806, 735, 698, 565, 534, 501, 461, 456, 393, 370, 338, 303, 274, 259, 248, 227, 217, 213, 155, 141, 126, -1165]}, "positions_Å": {"the saddle": "W70 4.65 7.66 12.68; W75 4.46 10.39 12.77; W79 7.13 8.72 12.61; W80 6.99 11.49 12.68; W84 9.46 12.58 12.73; C115 7.99 10.34 15.93; C116 6.95 11.05 15.06; C117 6.24 10.15 14.13; C118 5.56 8.91 14.24; C119 5.39 8.23 15.59; C120 5.02 9.10 16.79; H121 8.29 10.96 16.78; H122 8.89 10.13 15.35; H123 7.62 9.39 16.32; H124 6.26 11.65 15.66; H125 4.66 7.43 15.48; H126 6.33 7.71 15.80; H127 4.56 8.49 17.57; H128 4.32 9.88 16.51; H129 5.89 9.59 17.23; O160 9.09 12.54 14.79; H161 8.02 12.03 14.71; H162 9.00 13.44 15.12", "the surface after the step": "W70 4.66 7.66 12.61; W75 4.52 10.40 12.68; W79 7.11 8.75 12.59; W80 7.01 11.45 12.69; W84 9.46 12.58 12.67; O160 8.28 11.97 14.35; H162 8.04 12.73 14.89"}}], "rates": {"about": "Rates are by transition-state theory, from each named method's energies on r²SCAN+rVV10's structures, with a value for each temperature. The spread is the range of the methods' logarithms. rev-vdW-DF2 and optB88-vdW are close kin, so their agreement shows little. Gases are ideal, with their translation, rigid rotation, symmetry number and spin. Calculated vibrations are r²SCAN+rVV10's harmonic ones, of the whole molecule and of the surface's light atoms that it engages. A small imaginary one counts as real, and any under 50 cm⁻¹ is raised to that. Every site is taken to cover 0.2 nm², to match the calculated one, to ignore its neighbours and to trap each molecule that strikes it while it's empty. Desorption follows from that by detailed balance. “At once” marks a constant over kT/h, about 10¹³ s⁻¹, where this theory fails and no spread is given. A reaction's rate is how fast an unreacted site is converted for good, if that were its only reaction. A layer's group that leaves as a molecule counts as lost only once it's in the gas. The rate includes the wait for a molecule, so it can't exceed the collisions, and methods that all reach that limit may still differ on the barrier. Tunnelling, other conformers and a weakly bound molecule's free gliding are left out, so the spread isn't the whole error. These are single steps on an ideal face, and not rates of growth.", "celsius": [150, 250, 350, 450], "gas_pressure_Pa": 10, "log10_collisions_with_a_site_per_second": [4.8, 4.7, 4.7, 4.7], "the_whole_molecule": {"vibrations": "calculated", "entropy_of_adsorption_J_per_mol_K_at_250_C_and_1_bar": -159, "desorption": {"log10_rate_constant_per_second": {"r²SCAN+rVV10": [12.6, "at once", "at once", "at once"], "rev-vdW-DF2": ["at once", "at once", "at once", "at once"], "optB88-vdW": ["at once", "at once", "at once", "at once"]}}, "log10_share_of_sites_taken_if_it_did_not_react": {"r²SCAN+rVV10": [-7.8, -8.7, -9.2, -9.6], "rev-vdW-DF2": [-9.7, -10.2, -10.6, -10.8], "optB88-vdW": [-9.9, -10.4, -10.7, -10.9], "spread": [2.1, 1.7, 1.5, 1.3]}}, "reactions": [{"equation": "C₆H₉* + H₂O → hexyne + OH*", "vibrations": "calculated", "over_its_transition_state_from_the_bound_molecule": {"log10_prefactor_per_second_at_250_C": 12.4, "arrhenius_activation_energy_eV_at_250_C": {"r²SCAN+rVV10": 0.11, "rev-vdW-DF2": 0.07, "optB88-vdW": 0.08}, "log10_rate_constant_per_second": {"rev-vdW-DF2": [11.7, 11.8, 11.9], "optB88-vdW": [11.8, 11.8]}}, "log10_reverse_rate_constant_per_second": {"rev-vdW-DF2": [3.3, 5.0, 6.2, 7.1], "optB88-vdW": [2.0, 4.0, 5.3, 6.3]}, "desorption_of_its_by_product": {"log10_prefactor_per_second_at_250_C": 20.4, "arrhenius_activation_energy_eV_at_250_C": {"r²SCAN+rVV10": 3.46, "rev-vdW-DF2": 3.05, "optB88-vdW": 2.98}, "log10_rate_constant_per_second": {"r²SCAN+rVV10": [-20.9, -13.0, -7.6, -3.8], "rev-vdW-DF2": [-15.9, -9.0, -4.3, -0.9], "optB88-vdW": [-8.3, -3.7, -0.4]}}, "log10_chance_that_a_colliding_molecule_reacts_before_it_leaves": {"r²SCAN+rVV10": [-25.4, -19.9, -16.1, -13.4], "rev-vdW-DF2": [-22.2, -17.3, -13.9], "optB88-vdW": [-20.3, -15.8, -12.7, -10.5]}, "log10_rate_per_site_per_second": {"rev-vdW-DF2": [-17.4, -12.5, -9.2, -6.9], "optB88-vdW": [-15.7, -11.0, -8.0, -5.8]}}]}, "notes_on_the_results": {"doubts": ["The layer is crowded, in that its weakest molecule gains 1.1 eV less than a lone one in r²SCAN+rVV10. Any one molecule's loss can relieve that, so a fast loss may only thin the layer."]}, "run_times": ["r²SCAN+rVV10 relaxation, with the learned potential PET-MAD choosing the steps, 6 runs (146 to 162 atoms): 165 to 476 s each on 16 vCPUs (AMD EPYC, Intel Xeon).", "r²SCAN+rVV10 single point, with a search for lower electronic states, 9 runs (146 to 162 atoms): 906 to 1,608 s each on 16 vCPUs (AMD EPYC, Intel Xeon).", "r²SCAN+rVV10 relaxation of a molecule in the DFT code, with the learned potential PET-MAD choosing the steps, 2 runs (3 to 16 atoms): 14 to 31 s each on 8 vCPUs (AMD EPYC).", "r²SCAN+rVV10 single point of a molecule in the DFT code, with a search for lower electronic states, 2 runs (3 to 16 atoms): 15 to 41 s each on 8 vCPUs (AMD EPYC).", "search for the step's paths with the learned potential PET-MAD and D3(BJ) (162 atoms): 4,446 s on 32 vCPUs (Intel Xeon).", "r²SCAN+rVV10 search for saddles and their ends in the DFT code, with the learned potential PET-MAD choosing the steps (162 atoms): 2,883 s on 16 vCPUs (AMD EPYC).", "anneals by molecular dynamics, and relaxations with a learned potential, and not DFT (146 atoms): 52 s on one shared H100.", "rev-vdW-DF2 single point of a molecule in the DFT code, with a search for lower electronic states, 2 runs (3 to 16 atoms): 9 to 31 s each on 8 vCPUs (AMD EPYC, Intel Xeon).", "optB88-vdW single point of a molecule in the DFT code, with a search for lower electronic states, 2 runs (3 to 16 atoms): 16 to 37 s each on 8 vCPUs (AMD EPYC).", "RPBE single point of a molecule in the DFT code, with a search for lower electronic states, 2 runs (3 to 16 atoms): 6 to 17 s each on 8 vCPUs (AMD EPYC, Intel Xeon).", "rev-vdW-DF2 single point, with a search for lower electronic states (159 atoms): 682 s on 16 vCPUs (AMD EPYC).", "optB88-vdW single point, with a search for lower electronic states (159 atoms): 574 s on 16 vCPUs (Intel Xeon).", "RPBE single point, with a search for lower electronic states (159 atoms): 532 s on 16 vCPUs (AMD EPYC).", "rev-vdW-DF2 single points on 4 structures in the DFT code, with a search for lower electronic states (162 atoms): 2,199 s on 16 vCPUs (AMD EPYC).", "optB88-vdW single points on 4 structures in the DFT code, with a search for lower electronic states (162 atoms): 2,522 s on 16 vCPUs (AMD EPYC).", "RPBE single points on 4 structures in the DFT code, with a search for lower electronic states (162 atoms): 2,566 s on 16 vCPUs (AMD EPYC).", "r²SCAN+rVV10 force constants by finite differences in the DFT code, 10 runs (146 to 162 atoms): 919 to 3,993 s each on 16 vCPUs (AMD EPYC, Intel Xeon).", "r²SCAN+rVV10 force constants by finite differences in the DFT code, 2 runs (3 to 16 atoms): 57 to 841 s each on 8 vCPUs (AMD EPYC, Intel Xeon)."]}